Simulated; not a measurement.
{"formula": "AgNp2I8", "space_group": "C2/m", "property": "plasma frequency and Fermi velocity", "method": {"name": "r²SCAN+rVV10", "program": "The DFT code and BoltzTraP2 26.3.1", "known_error": "In our tests on 28 metals, its plasma frequencies missed the measured ones by 13% in the median and were mostly too high, most of all in the magnets Fe and FeSn, at 1.7 and 2.6 times the measured."}, "notes": ["BoltzTraP2 interpolated the bands from 1152 irreducible k-points. The sums over the Fermi surface are at 300 K, without spin–orbit coupling. The plasma frequency is Drude's, unscreened. All electrons are taken to have one mean free path λ, which isn't calculated. Correlations that make electrons heavier are left out.", "In reality an actinide's 5f bands are much changed by spin–orbit coupling and by correlation, which are left out, so these figures are only a rough guide wherever those bands reach the Fermi level.", "These are the figures of the magnetic order that is given, and can change much with that order.", "The remaining notes are on the crystal's structure and ground state.", "A partly filled 5f shell has several states in r²SCAN, and a calculation can end in one that is up to 0.1 eV per atom above the lowest, with another gap and another ranking of the magnetic orders.", "The ground state's moments on neptunium are the spins alone, without the orbital moments that spin–orbit coupling brings. The real moments on neptunium, and their order, may be quite different, or they may vanish.", "Without a U, r²SCAN+rVV10 can turn an insulating oxide or halide with moments into a metal.", "r²SCAN+rVV10 can give a metal moments that are too large, or that the real one lacks, and can choose the wrong order."], "caution": "Some of these results are doubtful; see the notes after them.", "structure": {"cell": {"a": 23.254, "b": 4.256, "c": 8.321, "beta": 85.96}, "sites": [["Ag", "2a", 0, 0, 0], ["Np", "4i", 0.3402, 0, 0.3126], ["I", "4i", 0.1037, 0, 0.4719], ["I", "4i", 0.1387, 0, 0.9741], ["I", "4i", 0.2652, 0, 0.6832], ["I", "4i", 0.4863, 0, 0.2288]], "relaxed_in": "r²SCAN+rVV10", "starting_structure": "a calculated one from the Alexandria database"}, "values": {"plasma_frequency_eV": 0.44, "rms_fermi_velocity_1e5_m_per_s": 0.92, "resistivity_times_mean_free_path_1e-16_ohm_m2": 261, "lowest_plasma_frequency_eV": 0.14, "highest_plasma_frequency_eV": 0.61, "resistivity_times_mean_free_path_along_best_axis_1e-16_ohm_m2": 139, "resistivity_times_mean_free_path_along_worst_axis_1e-16_ohm_m2": null, "spin_polarisation_of_current_percent": 99}, "ground_state": {"method": "r²SCAN+rVV10", "program": "dft", "energy_above_hull_meV_per_atom": 0, "magnetic_order": "ferromagnetic", "kind_of_order_is_decided_in_this_method": false}, "notes_on_the_results": {"notes": ["The plasma frequency is 0.61 eV along b, 0.43 normal to the ab plane and 0.14 along a, with a root mean square of 0.44.", "The resistivity times λ is 139 × 10⁻¹⁶ Ω m² along b, 274 at 3° from the normal to the ab plane and 1500 at 3° from a, with a harmonic mean of 261. A product of over 999 isn't given as a value, since it is only rough, and the k-mesh's noise can make it far too low.", "The mean plasma frequency is 0.44 eV for the majority spin and 0.02 eV for the minority spin, which add in squares. In these sums the two spins have 0.32 and 0.00 states per eV and atom. With one relaxation time, the current's spin polarisation is 99%, in favour of the majority spin.", "A plasma frequency under 0.2 eV may be mostly the k-mesh's noise.", "The remaining notes are on the crystal's structure and ground state.", "The crystal's relaxation moved far from the starting structure.", "The magnetic order is undecided, since the lowest states are too close to rank with confidence.", "The ground state's Fermi level lies about 0.3 eV below a gap of about 1.2 eV, with 1 hole between them for every 11 atoms. r²SCAN puts the filled 5f levels of neptunium too high and the empty ones too low, which can close a gap, and then makes its magnetic order unreliable.", "Spin–orbit coupling takes the ground state's density of states at the Fermi level from 0.33 to 0.47 per eV per atom."]}, "run_times": {"this_property": ["r²SCAN+rVV10 single point with band energies, 9 runs (11 atoms, 270 k-points, spin-polarised): from 2.6 min (bands at 64 k-points) to 7.1 min (bands at 384 k-points) on 16 vCPUs (Intel Xeon), summing to 41 min.", "BoltzTraP2, band interpolation and Boltzmann transport, 4 runs (11 atoms, 12 bands): from 3 s (64 irreducible k-points) to 9 s (1,152 irreducible k-points) on 4 vCPUs (AMD EPYC), summing to 19 s.", "Together these used 11 vCPU-hours."]}}